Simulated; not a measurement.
{"formula": "Co2FeGe", "space_group": "Fm-3m", "property": "surface energy and work function", "of": {"face": "(1 1 0)", "termination": "Co2FeGe, with Co2FeGe at 2.02 Å beneath it as cut"}, "method": {"name": "r²SCAN on a slab", "program": "dft", "known_error": "In our r²SCAN tests on four faces of Fe and Ni, work functions were 0.25 to 1.0 eV too low, and Fe's mean surface energy matched measurement; other magnets' are untested."}, "notes": ["The slab was started in the crystal's magnetic order, and no other was tried at the face.", "The surface stress is rough: in our test on one face of a metal, it went from 0.8 to 1.9 N/m with the mesh and the thickness.", "The moments are sizes, for each element's outermost atoms, however deep those lie. Each is within a sphere whose radius is about 0.4 of its atom's shortest bond, so a change in that bond at the face changes the value by that alone.", "The cut breaks 17.4 Co–Co (2.85 Å), 17.4 Co–Fe (2.47 Å), 17.4 Co–Ge (2.47 Å) and 17.4 Fe–Ge (2.85 Å) bonds per nm², for the two new faces together.", "The slab is bare and stoichiometric. A learned potential (PET-OMat) chose its cut and starting positions, from which r²SCAN relaxed it. A reconstruction may have been missed, and no other thickness was tried.", "The remaining notes are on the crystal's structure and ground state.", "r²SCAN can give a metal moments that are too large, or that the real one lacks, and can choose the wrong order."], "values": {"surface_energy_J_per_m2": 1.99, "work_function_eV": 4.74, "tensile_surface_stress_averaged_over_directions_N_per_m": 3.6, "outer_atoms_move_out_from_slab_middle_A": {"Co": -0.09, "Fe": -0.05, "Ge": 0.11}, "moment_within_spheres_of_topmost_atoms_μB": {"Fe": 3.16, "Co": 1.57}, "their_moment_within_spheres_in_the_crystal_μB": {"Fe": 3.12, "Co": 1.54}}, "structure": {"cell": {"a": 5.703}, "sites": [["Co", "8c", 0.25, 0.25, 0.25], ["Fe", "4a", 0, 0, 0], ["Ge", "4b", 0.5, 0.5, 0.5]], "relaxed_in": "r²SCAN", "starting_structure": "a calculated one from the Materials Project", "slab": {"atoms": 24, "thickness_A": 12.1, "surface_cell": {"a": 4.03, "b": 5.7, "gamma": 90.0}}}, "ground_state": {"method": "r²SCAN", "program": "dft", "energy_above_hull_meV_per_atom": 0, "magnetic_order": "ferromagnetic"}, "run_times": {"this_property": ["The learned potential PET-OMat, first guess at the structure, which DFT may not use (4 atoms): 8 s on 4 vCPUs (AMD EPYC).", "The learned potential PET-OMat, screening and relaxations of candidate slabs, 3 runs (at most 96 atoms): from 18 s (1 face) to 76 s (7 faces) on 16 vCPUs, summing to 2.1 min.", "r²SCAN relaxation in a fixed cell, 6 runs (spin-polarised, cell with vacuum): from 71 s (16 atoms, 81 k-points, 4 steps) to 16 min (32 atoms, 54 k-points, 5 steps) on 16 vCPUs, summing to 41 min.", "r²SCAN single point, 8 runs (spin-polarised): from 52 s (16 atoms, 196 k-points, cell with vacuum) to 12 min (32 atoms, 112 k-points, cell with vacuum) on 16 vCPUs, summing to 34 min.", "r²SCAN single point, 3 runs (4 atoms, spin-polarised): from 1.9 min (3,920 k-points) to 5.4 min (4,620 k-points) on 4 vCPUs (AMD EPYC), summing to 9.2 min.", "Together these used 21 vCPU-hours.", "These runs were for 6 cuts of its faces together."]}}